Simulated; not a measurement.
{"formula": "RaCr5Se8", "space_group": "C2/m", "property": "relaxed structure and formation energy", "method": {"name": "r²SCAN", "program": "dft", "known_error": "On magnetic metals in our tests, it missed measured formation enthalpies by 0.08 eV per atom and volumes by 2% on average."}, "notes": ["DFT took every step of the relaxation. No distortion of lower symmetry was looked for, except any that an order of spins or orbitals brings, so the crystal may be unstable against one.", "The values with spin–orbit coupling rest on a further run, with no atom moved and the spins started along c. All the others leave it out.", "The hull is built from a list of measured and predicted phases of these elements, in the same method. Most of those were relaxed by a learned potential and then loosely by DFT, which in a few left the potential's cell as it was.", "In our tests the cohesive energies of 22 transition metals missed by 0.4 eV per atom on average, and a compound carries its elements' errors in proportion.", "The states at the Fermi level are averaged over about 0.1 eV.", "A label such as Cr1 counts that element's sites, in the structure's order.", "The formation energy is relative to bcc Ra, antiferromagnetic bcc Cr and trigonal Se.", "Our list of phases has no other structure of this formula, so none was compared.", "Nearly all the compounds of Ra from which the hull is built are copies of like elements' compounds, so a missing competing phase is likelier than usual.", "Radium has no stable isotope, so this crystal is radioactive.", "Without a U, r²SCAN can turn an insulating sulfide or selenide with moments into a metal, as r²SCAN did GaV₄S₈ in our tests, though most such metals had no gap in HSE06 either.", "r²SCAN can give a metal moments that are too large, or that the real one lacks, and can choose the wrong order.", "r²SCAN's large moments on Cr made several metals' volumes over 5% too large in our tests."], "values": {"formation_energy_eV_per_atom": -1.029, "energy_above_hull_meV_per_atom": 3, "cohesive_energy_eV_per_atom": 3.82, "band_gap_eV": 0.0, "states_at_fermi_level_per_eV_per_atom": 0.33, "unenhanced_sommerfeld_coefficient_mJ_per_K2_per_mol_of_atoms": 0.77, "density_g_per_cm3": 6.03, "volume_Å3_per_atom": 21.97, "magnetic_order": "ferromagnetic", "kind_of_order_is_decided_in_this_method": true, "net_moment_μB_per_formula_unit": 16.0, "formation_energy_with_spin_orbit_eV_per_atom": -1.027, "band_gap_with_spin_orbit_eV": 0.0, "states_at_fermi_level_with_spin_orbit_per_eV_per_atom": 0.33, "dimensions_of_bonding": 3, "is_polar": false, "nearest_neighbours_Å": {"Cr–Se": 2.53, "Ra–Se": 3.46}, "neighbours": {"Ra": "10 Se (4 at 3.46, 4 at 3.68 and 2 at 3.69 Å)", "Cr1": "6 Se at 2.54 Å [CrSe₆ octahedron, angles 84 to 96°]", "Cr2 and Cr3": "6 Se at 2.53 to 2.67 Å [CrSe₆ octahedron, angles 85 to 97°]", "Se1": "4 Cr (2 at 2.54, 1 at 2.55 and 1 at 2.56 Å) and 1 Ra at 3.69 Å", "Se2": "5 Cr (1 at 2.55, 2 at 2.65 and 2 at 2.67 Å)", "Se3 and Se4": "3 Cr at 2.53 to 2.54 Å and 2 Ra at 3.46 to 3.68 Å"}, "shortest_distances_of_other_pairs_Å": {"Cr–Cr": 3.12, "Ra–Ra": 3.78}, "lowest_mixture_of_other_formulas": [{"formula": "Cr3Se4", "space_group": "C2/m", "share_of_atoms": 0.5, "formation_energy_eV_per_atom": -0.826, "structure_is_from": "the Materials Project"}, {"formula": "Cr2Se3", "space_group": "R-3", "share_of_atoms": 0.357, "formation_energy_eV_per_atom": -0.834, "structure_is_from": "the Materials Project"}, {"formula": "RaSe", "space_group": "Fm-3m", "share_of_atoms": 0.143, "formation_energy_eV_per_atom": -2.247, "structure_is_by_analogy": true}], "energy_above_that_mixture_meV_per_atom": 3}, "structure": {"cell": {"a": 18.728, "b": 3.777, "c": 9, "beta": 104.88}, "sites": [["Ra", "2a", 0, 0, 0], ["Cr", "2d", 0, 0.5, 0.5], ["Cr", "4i", 0.1578, 0, 0.4745], ["Cr", "4i", 0.2037, 0, 0.8331], ["Se", "4i", 0.073, 0, 0.6566], ["Se", "4i", 0.264, 0, 0.3454], ["Se", "4i", 0.3326, 0, 0.0115], ["Se", "4i", 0.4158, 0, 0.6812]], "relaxed_in": "r²SCAN", "before_relaxation": {"source": "a guess, made by putting other elements into another crystal's structure, with its cell estimated from like compounds, by learned potentials and a fit to DFT's volumes", "space_group": "C2/m", "cell": {"a": 18.752, "b": 3.613, "c": 9.042, "beta": 103.62}, "sites": [["Ra", "2a", 0, 0, 0], ["Cr", "2d", 0, 0.5, 0.5], ["Cr", "4i", 0.1577, 0, 0.4711], ["Cr", "4i", 0.2031, 0, 0.8331], ["Se", "4i", 0.0732, 0, 0.6549], ["Se", "4i", 0.2649, 0, 0.3457], ["Se", "4i", 0.3327, 0, 0.0099], ["Se", "4i", 0.4172, 0, 0.6851]]}}, "notes_on_the_results": {"notes": ["Through its 10 Se, Ra shares faces with 2 Ra and 2 Cr, edges with 6 Cr, and corners with 14 Cr. Through its 6 Se, Cr1 shares edges with 4 Ra and 6 Cr, and corners with 4 Cr (Cr–Se–Cr 130°). Through its 6 Se, Cr2 shares a face with 1 Cr, edges with 1 Ra and 6 Cr, and corners with 3 Ra and 4 Cr (Cr–Se–Cr 127 to 134°). Through its 6 Se, Cr3 shares faces with 1 Ra and 1 Cr, edges with 4 Cr, and corners with 4 Ra and 6 Cr (Cr–Se–Cr 127 to 134°).", "The relaxed crystal is itself among the listed phases, one built by analogy with a form of BaCr₅Se₈."]}, "run_times": {"relaxation_and_ground_state": ["r²SCAN single point (14 atoms, 40 k-points, spin-polarised): 87 s on 4 vCPUs (Intel Xeon).", "r²SCAN single point, 34 runs (spin-polarised): from 16 s (14 atoms, 120 k-points, light settings) to 3.7 min (56 atoms, 40 k-points, light settings) on 16 vCPUs, summing to 41 min.", "r²SCAN single point (56 atoms, 90 k-points, spin-polarised): 5.8 min on 32 vCPUs (Intel Xeon).", "r²SCAN relaxation, 3 runs (spin-polarised): from 3.9 min (14 atoms, 144 k-points, 6 steps) to 26 min (56 atoms, 40 k-points, 6 steps) on 16 vCPUs (Intel Xeon), summing to 37 min.", "r²SCAN single point with band energies, 2 runs (14 atoms, 360 k-points, spin-polarised): 1.7 min (bands at 27 k-points) and 3.0 min (bands at 225 k-points) on 16 vCPUs (Intel Xeon).", "r²SCAN single point with density of states (14 atoms, 80 k-points, 640-point k-mesh for the density of states, spin-polarised): 1.7 min on 16 vCPUs (Intel Xeon).", "r²SCAN+SOC single point with density of states (14 atoms, 80 k-points, 640-point k-mesh for the density of states): 13 min on 16 vCPUs (Intel Xeon).", "Together these used 29 vCPU-hours."]}}